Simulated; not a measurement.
{"formula": "Ti12AlSn3", "space_group": "Pmmm", "property": "a calculation that gave no result", "of": {"calculation": "magnetocrystalline anisotropy", "settings": {"functional": "r2SCAN", "self-consistent": false}}, "method": {"name": "magnetocrystalline anisotropy, for the crystal as relaxed in r²SCAN", "program": "dft"}, "notes": ["The remaining notes are on the crystal's structure and ground state.", "r²SCAN can give a metal moments that are too large, or that the real one lacks, and can choose the wrong order."], "caution": "The crystal's structure or ground state is in some doubt; see the notes after the results.", "structure": {"cell": {"a": 5.267, "b": 5.253, "c": 10.379}, "sites": [["Ti", "2i", 0.2548, 0, 0], ["Ti", "2j", 0.2499, 0, 0.5], ["Ti", "2r", 0, 0.5, 0.1189], ["Ti", "2r", 0, 0.5, 0.3733], ["Ti", "4v", 0.5, 0.2509, 0.2436], ["Al", "1f", 0.5, 0.5, 0], ["Sn", "1h", 0.5, 0.5, 0.5], ["Sn", "2q", 0, 0, 0.2496]], "relaxed_in": "r²SCAN", "starting_structure": "a calculated one from the Alexandria database"}, "ground_state": {"method": "r²SCAN", "program": "dft", "energy_above_hull_meV_per_atom": 24, "magnetic_order": "ferromagnetic", "kind_of_order_is_decided_in_this_method": false}, "notes_on_the_results": {"notes": ["The anisotropy is not settled, since the spins' response to spin–orbit coupling could not be solved.", "The remaining notes are on the crystal's structure and ground state.", "The magnetic order is undecided, since the lowest states are too close to rank with confidence."]}, "run_times": {"this_calculation": ["r²SCAN single point with force-theorem magnetic anisotropy, stopped by an error (16 atoms, 128 k-points, spin-polarised): 5.8 min on 16 vCPUs (AMD EPYC)."]}}